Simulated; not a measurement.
{"series": "Loss of X from B(SiH3)X2 as a radical, in the gas", "what_changes": "the ligand X", "about": "These values are gathered from the members' own records, and the series may have further members that aren't given here. A pair of members is compared in the methods that have both. The methods disagree on it if two put it in opposite orders, each by more than any stated margin, and it's otherwise too close to tell if one is within that margin. Signs are counted likewise. A percentage is null where the mean size is within the margin. Agreement between methods doesn't show that they're right.", "quantities": [{"quantity": "the reaction's enthalpy at 298 K, in kJ/mol", "methods_and_checks": ["Single points, in Gaussian bases, on PBE0-D3(BJ) structures, with shared vibrational and spin–orbit terms. CCSD(T) is in a triple-zeta basis, with MP2's correction to quadruple zeta. A member may never have been made. The check that follows covers only the members that are marked as within it. On 36 measured main-group bond enthalpies (nearly all to H, halogens or alkyls, and none of them to Ga or In), ωB97M-V is off by a mean of 10 kJ/mol (3.1%), and passes the marks that were set beforehand."], "members": [{"member": "BH2(SiH3) (X = H)", "ωB97M-V": 425.7, "PBE0-D3(BJ)": 406.7, "r²SCAN-D4": 403.8, "ωB97M(2)": 424.6, "CCSD(T)": 421.4}, {"member": "BMe2(SiH3) (X = Me)", "ωB97M-V": 423.2, "PBE0-D3(BJ)": 408.3, "r²SCAN-D4": 386.6, "ωB97M(2)": 423.4, "CCSD(T)": 413.2}, {"member": "B(SiH3)Cl2 (X = Cl)", "ωB97M-V": 499.0, "PBE0-D3(BJ)": 487.4, "r²SCAN-D4": 481.5, "ωB97M(2)": 495.5, "CCSD(T)": 486.2}], "agreement": {"margin": 4.0, "all methods": {"on_each_member's_sign": {"agree": 3, "disagree": 0}, "on_each_pair's_order": {"agree": 2, "disagree": 0, "too_close_to_tell": 1}}, "PBE0-D3(BJ) against ωB97M-V": {"on_each_member's_sign": {"agree": 3, "disagree": 0}, "on_each_pair's_order": {"agree": 2, "disagree": 0, "too_close_to_tell": 1}, "mean_difference": -15.2, "mean_absolute_difference_as_percent_of_the_mean_size": 3.4, "mean_absolute_difference_in_changes_between_members_as_percent_of_their_mean_size": 9.8}, "r²SCAN-D4 against ωB97M-V": {"on_each_member's_sign": {"agree": 3, "disagree": 0}, "on_each_pair's_order": {"agree": 2, "disagree": 0, "too_close_to_tell": 1}, "mean_difference": -25.3, "mean_absolute_difference_as_percent_of_the_mean_size": 5.6, "mean_absolute_difference_in_changes_between_members_as_percent_of_their_mean_size": 25.2}, "ωB97M(2) against ωB97M-V": {"on_each_member's_sign": {"agree": 3, "disagree": 0}, "on_each_pair's_order": {"agree": 2, "disagree": 0, "too_close_to_tell": 1}, "mean_difference": -1.47, "mean_absolute_difference_as_percent_of_the_mean_size": 0.4, "mean_absolute_difference_in_changes_between_members_as_percent_of_their_mean_size": 4.9}, "CCSD(T) against ωB97M-V": {"on_each_member's_sign": {"agree": 3, "disagree": 0}, "on_each_pair's_order": {"agree": 2, "disagree": 0, "too_close_to_tell": 1}, "mean_difference": -9.03, "mean_absolute_difference_as_percent_of_the_mean_size": 2.0, "mean_absolute_difference_in_changes_between_members_as_percent_of_their_mean_size": 11.2}}}, {"quantity": "the length of the bond that breaks, in Å", "methods_and_checks": ["Relaxed in PBE0-D3(BJ), in the DFT code. On 33 measured gas-phase bond lengths, PBE0-D3(BJ) is off by a mean of 0.009 Å (0.5%), and passes the marks that were set beforehand."], "members": [{"member": "BH2(SiH3) (X = H)", "PBE0-D3(BJ)": 1.195}, {"member": "BMe2(SiH3) (X = Me)", "PBE0-D3(BJ)": 1.56}, {"member": "B(SiH3)Cl2 (X = Cl)", "PBE0-D3(BJ)": 1.744}]}]}